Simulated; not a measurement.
{"formula": "NbNi14Cu", "space_group": "P4/mmm", "property": "plasma frequency and Fermi velocity", "method": {"name": "r²SCAN", "program": "The DFT code and BoltzTraP2 26.3.1", "known_error": "In our tests on 28 metals, its plasma frequencies missed the measured ones by 13% in the median and were mostly too high, most of all in the magnets Fe and FeSn, at 1.7 and 2.6 times the measured."}, "notes": ["BoltzTraP2 interpolated the bands from 735 irreducible k-points. The sums over the Fermi surface are at 300 K, without spin–orbit coupling. The plasma frequency is Drude's, unscreened. All electrons are taken to have one mean free path λ, which isn't calculated. Correlations that make electrons heavier are left out.", "These are the figures of the magnetic order that is given, and can change much with that order.", "The remaining notes are on the crystal's structure and ground state.", "r²SCAN can give a metal moments that are too large, or that the real one lacks, and can choose the wrong order."], "caution": "The crystal's structure or ground state is in some doubt; see the notes after the results.", "values": {"plasma_frequency_eV": 3.39, "rms_fermi_velocity_1e5_m_per_s": 2.08, "resistivity_times_mean_free_path_1e-16_ohm_m2": 12.0, "lowest_plasma_frequency_eV": 2.66, "highest_plasma_frequency_eV": 3.7, "resistivity_times_mean_free_path_along_best_axis_1e-16_ohm_m2": 10.9, "resistivity_times_mean_free_path_along_worst_axis_1e-16_ohm_m2": 14.8, "spin_polarisation_of_current_percent": 36}, "structure": {"cell": {"a": 4.994, "c": 7.041}, "sites": [["Nb", "1a", 0, 0, 0], ["Ni", "1b", 0, 0, 0.5], ["Ni", "1d", 0.5, 0.5, 0.5], ["Ni", "2e", 0, 0.5, 0.5], ["Ni", "2f", 0, 0.5, 0], ["Ni", "8r", 0.2526, 0.2526, 0.257], ["Cu", "1c", 0.5, 0.5, 0]], "relaxed_in": "r²SCAN", "starting_structure": "a calculated one from the Alexandria database"}, "ground_state": {"method": "r²SCAN", "program": "dft", "energy_above_hull_meV_per_atom": 56, "magnetic_order": "ferromagnetic", "kind_of_order_is_decided_in_this_method": false}, "notes_on_the_results": {"notes": ["The plasma frequency is 3.70 eV in the ab plane and 2.66 along c, with a root mean square of 3.39.", "The resistivity times λ is 10.9 × 10⁻¹⁶ Ω m² in the ab plane and 14.8 along c, with a harmonic mean of 12.0.", "The mean plasma frequency is 2.80 eV for the majority spin and 1.92 eV for the minority spin, which add in squares. In these sums the two spins have 0.17 and 0.94 states per eV and atom, with root-mean-square velocities of 4.41 and 1.28 × 10⁵ m/s. With one relaxation time, the current's spin polarisation is 36%, in favour of the majority spin.", "The remaining notes are on the crystal's structure and ground state.", "The magnetic order is undecided, since the lowest states are too close to rank with confidence."]}, "run_times": {"this_property": ["r²SCAN single point with band energies, 13 runs (16 atoms, 1,176 k-points, spin-polarised): from 59 s (bands at 140 k-points) to 3.0 min (bands at 160 k-points) on 16 vCPUs (Intel Xeon), summing to 22 min.", "BoltzTraP2, band interpolation and Boltzmann transport, 4 runs (16 atoms): from 6 s (28 bands, 54 irreducible k-points) to 14 s (29 bands, 735 irreducible k-points) on 4 vCPUs (AMD EPYC), summing to 36 s.", "Together these used 6.0 vCPU-hours."]}}